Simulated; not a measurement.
{"formula": "Y4NiIr3", "space_group": "Pmmm", "property": "Bader charges", "method": {"name": "r²SCAN, with Bader's analysis of the density", "program": "our DFT code", "known_error": "In our tests on over 100 crystals, our DFT code's and VASP's mean charges of an element differed by 0.01 e in the median, and by about 0.3 e at most, in perchlorates, where our DFT code's match a calculation with all the electrons."}, "notes": ["Sites are numbered by element in the order of the structure's list, and are given only where an element's atoms differ by 0.05 e or more.", "A Bader charge is not an oxidation state: in a salt it's usually smaller, and in an alloy it also counts how the atoms share the space.", "Our own script averages the atoms' charges, and gives any maximum of the density on a bond between two like atoms of a non-metal or metalloid to those atoms.", "Electrons between the atoms, as in an electride, count as an atom's unless the density has a maximum there.", "The values leave out spin–orbit coupling."], "values": {"mean_charges_e": {"Y": 1.65, "Ni": -1.17, "Ir": -1.81}, "charges_of_unlike_sites_e": {"Y1": 1.61, "Y2": 1.69, "Y3": 1.65, "Ir1": -1.73, "Ir2": -1.85}, "mean_basin_volumes_Å3": {"Y": 14.1, "Ni": 21.1, "Ir": 26.8}}, "structure": {"cell": {"a": 3.349, "b": 4.859, "c": 9.715}, "sites": [["Y", "1a", 0, 0, 0], ["Y", "1c", 0, 0, 0.5], ["Y", "2r", 0, 0.5, 0.249], ["Ni", "1f", 0.5, 0.5, 0], ["Ir", "1h", 0.5, 0.5, 0.5], ["Ir", "2s", 0.5, 0, 0.2479]], "relaxed_in": "r²SCAN", "starting_structure": "a calculated one from the Alexandria database"}, "ground_state": {"method": "r²SCAN", "program": "our DFT code", "energy_above_hull_meV_per_atom": 40, "magnetic_order": "none"}, "run_times": {"this_property": ["Our DFT code, r²SCAN single point with Bader charges (8 atoms, 576 k-points): 36 s on 4 vCPUs (AMD EPYC)."]}}